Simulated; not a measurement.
{"formula": "LiAuF2", "space_group": "R-3m", "property": "relaxed structure and formation energy", "method": {"name": "r²SCAN", "program": "dft", "known_error": "On oxides and halides in our tests, it missed measured formation enthalpies by 0.07 eV per atom and volumes by 1% on average. Its competing phases and elements may have used any of our builds. Put on one zero, their energies agreed within 0.13 meV per atom in nine of ten, but about one magnetic run in fifty ended in another state."}, "notes": ["A learned potential took the relaxation's first steps, and DFT finished it. No distortion of lower symmetry was looked for, except any that an order of spins or orbitals brings, so the crystal may be unstable against one.", "The values with spin–orbit coupling rest on a further run, with no atom moved. All the others leave it out.", "The hull is built from a list of measured and predicted phases of these elements, in the same method. Most of those were relaxed by a learned potential and then loosely by DFT, which in a few left the potential's cell as it was.", "In our tests the cohesive energies of 22 transition metals missed by 0.4 eV per atom on average, and a compound carries its elements' errors in proportion.", "The formation energy is relative to bcc Li, fcc Au and F₂ molecules.", "In our tests on compounds of Rh, Ir, Pd, Pt or Au with oxygen or a halogen, the gap in r²SCAN was typically 30 to 50% narrower than HSE06's, which may itself be too wide."], "values": {"formation_energy_eV_per_atom": -1.994, "energy_above_hull_meV_per_atom": 22, "cohesive_energy_eV_per_atom": 3.68, "band_gap_eV": 1.25, "gap_is_direct": false, "least_direct_gap_eV": 2.9, "density_g_per_cm3": 8.42, "volume_Å3_per_atom": 11.92, "magnetic_order": "none", "formation_energy_with_spin_orbit_eV_per_atom": -1.99, "band_gap_with_spin_orbit_eV": 1.17, "least_direct_gap_with_spin_orbit_eV": 2.62, "dimensions_of_bonding": 3, "is_polar": false, "nearest_neighbours_Å": {"Li–F": 2.01, "Au–F": 2.07}, "neighbours": {"Li": "6 F at 2.01 Å [LiF₆ octahedron, angles 84 to 96°]", "Au": "2 F at 2.07 Å (180° apart) and 6 Au at 2.98 Å", "F": "3 Li at 2.01 Å and 1 Au at 2.07 Å"}, "shortest_distances_of_other_pairs_Å": {"Li–Li": 2.98, "Li–Au": 3.55}, "lowest_mixture_of_other_formulas": [{"formula": "LiAuF4", "space_group": "C2/c", "share_of_atoms": 0.5, "formation_energy_eV_per_atom": -1.917, "structure_is_from": "the Materials Project"}, {"formula": "LiF", "space_group": "Fm-3m", "share_of_atoms": 0.333, "formation_energy_eV_per_atom": -3.171, "structure_is_from": "the Materials Project"}, {"formula": "Au", "share_of_atoms": 0.167}], "energy_above_that_mixture_meV_per_atom": 22}, "structure": {"cell": {"a": 2.977, "c": 18.645}, "sites": [["Li", "3a", 0, 0, 0], ["Au", "3b", 0, 0, 0.5], ["F", "6c", 0, 0, 0.3892]], "relaxed_in": "r²SCAN", "before_relaxation": {"source": "a calculated one, made by putting other elements into a structure from the Materials Project or the Crystallography Open Database and relaxing it with the learned potential PET-OMat", "space_group": "R-3m", "cell": {"a": 3.017, "c": 18.842}, "sites": [["Li", "3a", 0, 0, 0], ["Au", "3b", 0, 0, 0.5], ["F", "6c", 0, 0, 0.3891]]}}, "notes_on_the_results": {"notes": ["Through its 6 F, Li shares edges with 6 Li. That count leaves out Au.", "Another structure of this formula, one built by analogy in space group P6_3/mmc, is level with the crystal, and has nearly the same volume.", "The relaxed crystal is itself among the listed phases, one built by analogy.", "No moments survive from a start with parallel spins.", "The band gap is indirect, from the zone-boundary point k = (0, 0.5, 1) to Γ. The least direct gap lies at a point near k = (0.45, 0, 1.19). Here k is in the reciprocal axes of the conventional cell."]}, "run_times": {"relaxation_and_ground_state": ["The learned potential PET-MAD, first guess at the structure, which DFT may not use (4 atoms): 12 s on 4 vCPUs (AMD EPYC).", "r²SCAN single point, 3 runs (4 atoms): from 4 s (196 k-points) to 6 s (256 k-points, spin-polarised) on 4 vCPUs (Intel Xeon), summing to 15 s.", "r²SCAN relaxation (4 atoms, 256 k-points, 5 steps): 10 s on 4 vCPUs (Intel Xeon).", "r²SCAN single point with band energies, 4 runs (4 atoms, 256 k-points): from 4 s (bands at 55 k-points) to 6 s (bands at 150 k-points) on 4 vCPUs (Intel Xeon), summing to 20 s.", "r²SCAN+SOC single point with band energies (4 atoms, 196 k-points, bands at 10 k-points): 7 s on 4 vCPUs (Intel Xeon).", "Together these used 4.3 vCPU-minutes."]}}